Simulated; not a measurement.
{"formula": "V3PtN", "space_group": "C2/m", "property": "plasma frequency and Fermi velocity", "method": {"name": "r²SCAN", "program": "The DFT code and BoltzTraP2 26.3.1", "known_error": "In our tests on 28 metals, its plasma frequencies missed the measured ones by 13% in the median and were mostly too high, most of all in the magnets Fe and FeSn, at 1.7 and 2.6 times the measured."}, "notes": ["BoltzTraP2 interpolated the bands from 3602 irreducible k-points. The sums over the Fermi surface are at 300 K, without spin–orbit coupling, averaged over magnetic domains. The plasma frequency is Drude's, unscreened. All electrons are taken to have one mean free path λ, which isn't calculated. Correlations that make electrons heavier are left out.", "These are the figures of the magnetic order that is given, and can change much with that order.", "The remaining notes are on the crystal's structure and ground state.", "r²SCAN can give a metal moments that are too large, or that the real one lacks, and can choose the wrong order."], "values": {"plasma_frequency_eV": 2.46, "rms_fermi_velocity_1e5_m_per_s": 1.92, "resistivity_times_mean_free_path_1e-16_ohm_m2": 17.0, "lowest_plasma_frequency_eV": 2.0, "highest_plasma_frequency_eV": 2.97, "resistivity_times_mean_free_path_along_best_axis_1e-16_ohm_m2": 12.0, "resistivity_times_mean_free_path_along_worst_axis_1e-16_ohm_m2": 23.7}, "structure": {"cell": {"a": 10.142, "b": 2.784, "c": 9.661, "beta": 118.89}, "sites": [["V", "4i", 0.1139, 0, 0.1404], ["V", "4i", 0.1275, 0, 0.6363], ["V", "4i", 0.3724, 0, 0.1072], ["Pt", "4i", 0.3848, 0, 0.6066], ["N", "4i", 0.2554, 0, 0.8706]], "relaxed_in": "r²SCAN", "starting_structure": "a calculated one from the Alexandria database"}, "ground_state": {"method": "r²SCAN", "program": "dft", "energy_above_hull_meV_per_atom": 91, "magnetic_order": "antiferromagnetic"}, "notes_on_the_results": {"notes": ["The plasma frequency is 2.97 eV along b, 2.32 at 3° from a and 2.00 at 3° from the normal to the ab plane, with a root mean square of 2.46. On their own k-mesh, these sums have 0.75 states per eV and atom at the Fermi level.", "The resistivity times λ is 12.0 × 10⁻¹⁶ Ω m² along b, 19.5 at 2° from a and 23.7 at 2° from the normal to the ab plane, with a harmonic mean of 17.0.", "The remaining notes are on the crystal's structure and ground state.", "The crystal lies 91 meV per atom above another structure of this formula, one built by analogy with a form of Mn₃PtN, in space group Pm-3m."]}, "run_times": {"this_property": ["r²SCAN single point with band energies, 16 runs (20 atoms, 400 k-points, spin-polarised): from 2.3 min (bands at 320 k-points) to 5.1 min (bands at 421 k-points) on 16 vCPUs (Intel Xeon), summing to 57 min.", "BoltzTraP2, band interpolation and Boltzmann transport, 3 runs (20 atoms, 22 bands): from 9 s (170 irreducible k-points) to 14 s (1,262 irreducible k-points) on 4 vCPUs (AMD EPYC), summing to 34 s.", "BoltzTraP2, band interpolation and Boltzmann transport (20 atoms, 22 bands, 3,602 irreducible k-points): 29 s on 32 vCPUs (Intel Xeon).", "Together these used 15 vCPU-hours."]}}